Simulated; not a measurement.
{"formula": "MgHgSe2", "space_group": "Cm", "property": "orbital make-up of the electronic states", "method": {"name": "r²SCAN+rVV10, with Löwdin's projections of the states", "program": "our DFT code", "known_error": "In our tests on 61 crystals, our DFT code and VASP agreed within 0.05 eV on a centre and 1 point on a share nine times in ten, but another choice of orbitals often changes a share by 10 to 60% of itself, and typically moves a centre by 0.1 eV, or by 0.3 for an early metal's d and 0.7 for a metal's p."}, "notes": ["Our DFT code projects the states on free atoms' orbitals, made orthogonal by Löwdin's method, and our own script averages over energy, so counts and shares are approximate.", "A shell's centre is the mean energy of the middle 80% of its filled states, over all its element's atoms, and its marks are the means around their 10% and 90% points. Its count includes its share of the bonds, so a formally empty shell has one too.", "Energies are from the valence-band top, and states are counted down to −17 eV. A shell may have gaps between its marks, so its centre is a mean and needn't be a level. Weight in a distant band can pull a mark far out, and the centre too.", "The shares of the highest filled and the lowest empty state are means over any states that are degenerate with them. Those within 0.3 eV can differ, since a flatter band nearby can outweigh that state.", "These states are calculated without spin–orbit coupling, which would split Hg 5d and Se 4p.", "The remaining notes are on the crystal's structure and ground state.", "Without spin–orbit coupling, a narrow gap in r²SCAN+rVV10 of a compound of Sb, Te, Hg or Tl can be too wide as well as too narrow."], "caution": "Some of these results are doubtful; see the notes after them.", "structure": {"cell": {"a": 14.17, "b": 4.289, "c": 7.339, "beta": 100.29}, "sites": [["Mg", "2a", 0, 0, 0], ["Mg", "2a", 0.2525, 0, 0.7483], ["Hg", "2a", 0.5027, 0, 0.5032], ["Hg", "2a", 0.75, 0, 0.2372], ["Se", "2a", 0.0693, 0, 0.7], ["Se", "2a", 0.3118, 0, 0.4379], ["Se", "2a", 0.5585, 0, 0.1754], ["Se", "2a", 0.8164, 0, 0.9197]], "relaxed_in": "r²SCAN+rVV10", "starting_structure": "a calculated one from the Alexandria database"}, "values": {"filled_shells": {"Hg 5d": {"electrons_per_atom": 10.0, "centre_eV": -6.2, "lower_mark_eV": -6.5, "upper_mark_eV": -5.0}, "Se 4p": {"electrons_per_atom": 5.2, "centre_eV": -2.02, "lower_mark_eV": -4.8, "upper_mark_eV": -0.6}}, "shares_within_0.3_eV_of_the_valence_band_top_percent": {"Se 4p": 88, "Hg 5d": 9, "the rest": 3}, "shares_within_0.3_eV_of_the_conduction_band_bottom_percent": {"Se 4p": 22, "Hg 5d": 1, "the rest": 78}, "shares_of_the_highest_filled_state_percent": {"Se 4p": 89, "Hg 5d": 9, "the rest": 2}, "shares_of_the_lowest_empty_state_percent": {"Se 4p": 13, "the rest": 86}}, "ground_state": {"method": "r²SCAN+rVV10", "program": "our DFT code", "energy_above_hull_meV_per_atom": 35, "magnetic_order": "none"}, "notes_on_the_results": {"notes": ["The rest of the states lies in shells that aren't named, such as most elements' outer s, or in no orbital, as between the atoms. At the conduction-band bottom it is so large that the named shells are a poor description. Most metals' empty p shells aren't projected on, so their neighbours' counts and shares take in part of that weight."]}, "run_times": {"this_property": ["Our DFT code, r²SCAN+rVV10 single point with density of states (8 atoms, 144 k-points, 1,568-point k-mesh for the density of states): 70 s on 16 vCPUs (AMD EPYC)."]}}